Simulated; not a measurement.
{"formula": "CeAuSiH", "space_group": "P-3m1", "property": "band gap", "method": {"name": "HSE06, without phonons or spin–orbit coupling", "program": "dft", "known_error": "In our tests HSE06 closed several narrow gaps, of up to 0.3 eV, and an optical one of 0.75 eV. A zero can also be false where the real crystal has a lower symmetry."}, "notes": ["The run keeps the crystal's symmetry, so it could miss a gap that needs orbitals or charges to order.", "The remaining notes are on the crystal's structure and ground state.", "r²SCAN leaves the 4f electron of trivalent Ce at the Fermi level, which can make an insulator a metal. A partly filled 4f shell has several states in r²SCAN, and a calculation can end in one that is up to 0.1 eV per atom above the lowest.", "r²SCAN can give a metal moments that are too large, or that the real one lacks, and can choose the wrong order."], "caution": "The crystal's structure or ground state is in some doubt; see the notes after the results.", "values": {"band_gap_eV": 0.0}, "structure": {"cell": {"a": 4.316, "c": 8.398}, "sites": [["Ce", "1a", 0, 0, 0], ["Ce", "1b", 0, 0, 0.5], ["Au", "2d", "1/3", "2/3", 0.2652], ["Si", "2d", "1/3", "2/3", 0.7501], ["H", "2d", "1/3", "2/3", -0.0503]], "relaxed_in": "r²SCAN", "starting_structure": "a calculated one, made by putting other elements into a structure from the Materials Project or the Crystallography Open Database and relaxing it with the learned potential PET-OMat"}, "ground_state": {"method": "r²SCAN", "program": "dft", "energy_above_hull_meV_per_atom": 0, "band_gap_eV": 0.0, "band_gap_with_spin_orbit_eV": 0.0, "magnetic_order": "antiferromagnetic", "kind_of_order_is_decided_in_this_method": false}, "notes_on_the_results": {"notes": ["The remaining notes are on the crystal's structure and ground state.", "The magnetic order is undecided, since the lowest states are too close to rank with confidence.", "Spin–orbit coupling takes the ground state's density of states at the Fermi level from 0.30 to 0.23 per eV per atom."]}, "run_times": {"this_property": ["HSE06 single point with band energies (16 atoms, 72 k-points, bands at 13 k-points, spin-polarised): 45 min on 16 vCPUs (Intel Xeon).", "HSE06 single point with band energies (16 atoms, 72 k-points, bands at 13 k-points, spin-polarised): 16 min on 32 vCPUs (Intel Xeon).", "PBEsol+U single point, 2 runs (16 atoms, 8 k-points, spin-polarised): 53 s to 5.9 min each on 4 vCPUs (Intel Xeon).", "PBEsol+U search for the lowest filling of the orbitals (16 atoms, 8 k-points, spin-polarised, light settings): 74 s on 4 vCPUs (Intel Xeon).", "Together these used 21 vCPU-hours."]}}